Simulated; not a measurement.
{"material": "amorphous SiO₂/largely crystalline HfO₂ with an oxide layer of 50% Ce and 50% Cs, at 3.6×10¹⁴ cations/cm²", "family": "thinner and thicker dipole layers between amorphous silica and largely crystalline hafnia", "design": {"dopant": "Ce", "codopant": "Cs", "share": 50, "cations": 4}, "added_cations_1e14_per_cm2": {"Ce": 1.81, "Cs": 1.81}, "method": "Learned potentials made this structure. NEP89 quenched the two films, and PET-MAD relaxed them, and then, with every mass set to 25 u, melted the middle of the stack at 5000 K, held it at 3200 K for 4.5 ps, cooled it to 1400 K in 9 ps and then to 100 K, and relaxed it. r²SCAN at 500 eV (PAW, Γ point, dipole correction) then relaxed it for up to 12 steps, towards 0.12 eV/Å. Atoms tagged 0 stayed where the potentials put them, and those tagged 2 moved as one body. The undoped stacks' and crystalline oxides' values were calculated beforehand in the DFT code, with the same PAW files. A threshold shift is the vacuum step of a blank, which is the same stack with a layer of HfO₂, less this stack's. The blank's layer has as many cations as this one. What HSE06 adds to the blank is taken from a blank with eight. No cell was tested for whether bonds still join the silica to the hafnia.", "check_against_measurements": "At this dose the method failed its check. With La, Al and Y, mean shifts from the blank were 0.165 V off, where predicting no shift gives 0.166, though the three came out in the measured order. From the stack with no layer, which wasn't the check's zero, they were 0.05 V off. The measured values were interpolated or scaled from other doses, and the other elements and quantities are unchecked at this one. No measured shift was compared for Ce. No measured shift was compared for Cs.", "limits": "There is no silicon channel, gate metal or fixed charge, and the layer was put at the interface by hand. The potentials have no explicit long-range electrostatics. PET-MAD's energies favour large dipoles more than r²SCAN's do, so it probably exaggerates differences between layers. The slab's free faces can set its gap. The melt's height is fixed by an assumed volume for each oxide, which the added thickness mostly repeats.", "note": "This is one small glass. Its step scatters from glass to glass by 0.6 to 1.2 V, depending on the layer, so only the mean of many is a prediction. A state's shares are as the DFT code divides it among the atoms, and another division would give other shares.", "zero_of_the_shifts": "The blank only adds HfO₂ to HfO₂, which should shift nothing, yet its vacuum step lies 0.21 ± 0.05 V from that of the stack with no layer, for an unknown cause. So the zero of these shifts is unsure by about that much, and those from the blank were mostly more negative than the measured ones.", "threshold_shift_of_all_cells_V": {"mean": -0.886, "standard_error": 0.075, "cells": 119, "mean_from_the_stack_with_no_layer": -0.658}, "left_out_of_the_mean_because": "the gap was under 0.2 eV", "r2SCAN": {"vacuum_step_hafnia_less_silica_eV": -0.85, "slab_gap_eV": 0.186, "highest_filled_state_shares": {"Si": 0.06, "O": 0.93, "Hf": 0.0, "Ce": 0.0, "Cs": 0.01}, "lowest_empty_state_shares": {"Si": 0.0, "O": 0.04, "Hf": 0.0, "Ce": 0.96, "Cs": 0.0}, "threshold_shift_V": -0.332, "largest_force_left_eV_per_angstrom": 0.091, "dopants": {"Ce": {"effective_coordination_number": 4.7, "oxygen_bond_angstrom": 2.227, "share_of_its_oxygens_on_Si": 0.5, "share_of_its_oxygens_on_Hf": 0.7}, "Cs": {"effective_coordination_number": 6.2, "oxygen_bond_angstrom": 3.233, "share_of_its_oxygens_on_Si": 0.8, "share_of_its_oxygens_on_Hf": 0.4}}, "Si_O_Si_bridges": 42, "oxygens_on_one_Si": 12, "O_O_bonds": 0}, "structure_from_the_learned_potentials": {"cell_angstrom": [10.5, 10.5, 28.0], "elements": "Si Si O O O Si O Si Si O O Si O O Si O O O O O O Si O O Si Si Si Si O O O Si O O O O Si O Si O O O O O Si O O O Si O O Si O Si O O Si O O O Si O Si O O O O O Si O Si O O O O Hf O Hf O Hf O O Hf O Hf Hf O O Hf O O O Hf O Hf O Hf O O O Hf O Hf O Hf Hf O Hf O O O O O O O O O O O O Hf O O O O Hf Hf O O Hf O O O Hf Hf Hf O Hf O O Hf O O O O O Ce O Ce O O Cs Cs", "tags": "011011000100011110110110101111011001110111111100100100111010000011000100212111112222122221121212211111221112212111212121221212121222212221112211111111111", "positions_angstrom": [[5.265, 9.789, 6.066], [7.514, 5.729, 9.107], [1.234, 1.618, 15.686], [4.364, 3.748, 6.471], [8.493, 5.056, 10.217], [1.477, 8.105, 12.822], [2.082, 4.79, 7.121], [4.171, 7.804, 8.079], [0.012, 1.104, 6.793], [3.656, 9.84, 11.721], [4.382, 6.175, 7.798], [0.307, 8.926, 5.801], [2.952, 1.602, 7.276], [7.307, 2.139, 17.304], [9.747, 7.532, 10.993], [4.441, 5.945, 14.612], [2.826, 7.508, 12.101], [5.263, 8.869, 7.443], [0.528, 2.999, 13.496], [8.343, 7.6, 11.817], [6.665, 4.502, 8.591], [4.016, 8.316, 11.291], [1.79, 2.923, 9.018], [0.81, 10.486, 5.904], [1.183, 2.935, 12.036], [8.231, 9.89, 6.038], [10.199, 6.894, 15.09], [6.788, 7.029, 11.689], [2.492, 3.853, 11.815], [10.497, 3.468, 11.054], [0.596, 0.721, 8.291], [4.306, 4.318, 14.58], [9.372, 2.974, 15.555], [3.448, 6.298, 5.43], [4.139, 8.991, 5.14], [2.835, 3.911, 15.094], [3.036, 0.727, 11.234], [7.008, 2.504, 10.499], [2.056, 1.378, 8.609], [6.637, 6.7, 10.083], [9.395, 8.268, 9.592], [1.595, 1.366, 11.722], [6.679, 6.034, 12.951], [4.731, 3.758, 13.123], [10.051, 4.74, 10.168], [4.15, 1.812, 11.6], [1.498, 8.148, 5.01], [10.365, 4.466, 8.598], [10.444, 2.127, 14.728], [6.758, 9.815, 5.379], [2.825, 8.132, 7.221], [6.044, 3.292, 9.565], [8.307, 6.558, 7.89], [2.994, 7.885, 5.613], [3.972, 8.05, 9.68], [2.839, 0.475, 9.648], [4.073, 3.438, 11.694], [8.932, 0.849, 6.43], [0.312, 8.459, 11.747], [9.318, 9.075, 5.112], [3.603, 5.219, 6.691], [0.397, 2.699, 6.682], [4.455, 2.186, 7.077], [5.073, 0.924, 6.24], [4.813, 4.066, 10.425], [0.11, 6.155, 10.768], [5.297, 2.321, 8.476], [10.45, 8.149, 7.22], [1.056, 3.74, 7.791], [5.52, 8.074, 11.865], [9.045, 8.014, 8.049], [8.076, 9.159, 7.471], [2.188, 5.678, 22.93], [5.784, 7.098, 19.227], [9.183, 5.677, 22.927], [9.045, 8.651, 17.526], [7.366, 7.347, 17.038], [3.962, 5.898, 18.893], [2.205, 6.81, 18.292], [7.394, 0.747, 18.859], [9.176, 2.868, 22.986], [2.182, 0.427, 22.936], [0.434, 1.719, 22.564], [0.438, 0.465, 20.981], [9.018, 3.317, 17.505], [9.19, 9.556, 21.467], [9.188, 0.428, 22.938], [0.434, 3.192, 21.178], [3.935, 6.967, 22.562], [5.59, 1.79, 19.074], [9.352, 7.03, 18.693], [5.685, 8.117, 22.99], [7.495, 5.988, 18.835], [5.681, 0.427, 22.923], [0.79, 10.008, 15.297], [7.443, 0.46, 20.98], [2.186, 4.305, 21.459], [9.115, 4.559, 19.256], [2.214, 4.616, 19.448], [2.029, 1.724, 18.473], [5.604, 3.271, 17.606], [5.755, 9.81, 19.386], [9.181, 4.302, 21.461], [7.421, 5.714, 20.98], [0.586, 5.633, 18.715], [3.881, 0.578, 18.706], [9.123, 9.742, 19.324], [5.678, 4.307, 21.463], [2.188, 2.869, 22.987], [2.183, 8.675, 15.962], [2.185, 8.119, 22.988], [3.791, 4.504, 17.446], [2.196, 9.86, 19.373], [4.089, 1.985, 17.05], [7.44, 8.438, 21.178], [7.396, 9.854, 17.343], [5.681, 5.675, 22.941], [9.766, 8.455, 15.447], [3.923, 0.458, 20.975], [0.08, 10.007, 17.24], [5.686, 9.549, 21.459], [5.678, 2.867, 22.987], [0.546, 3.945, 17.518], [3.936, 8.434, 21.17], [9.871, 0.677, 14.298], [3.93, 1.718, 22.556], [2.356, 3.052, 16.916], [3.932, 3.182, 21.162], [5.728, 4.548, 19.249], [7.435, 6.967, 22.564], [0.438, 8.438, 21.168], [0.44, 5.715, 20.975], [7.428, 3.187, 21.168], [0.529, 0.48, 18.929], [0.438, 6.971, 22.558], [2.187, 9.555, 21.461], [3.94, 5.711, 20.978], [5.73, 8.559, 17.776], [4.318, 9.828, 17.272], [4.573, 7.009, 17.084], [7.431, 1.721, 22.558], [9.19, 8.117, 22.99], [0.423, 6.318, 16.421], [1.66, 9.492, 13.578], [7.426, 4.707, 17.23], [5.618, 3.853, 15.487], [6.816, 5.88, 15.105], [9.335, 1.758, 18.757], [2.72, 6.786, 16.001], [8.892, 6.061, 14.699], [0.9, 6.976, 13.921], [6.644, 1.088, 14.36], [8.948, 0.661, 10.773]]}, "structure_after_r2SCAN": {"cell_angstrom": [10.5, 10.5, 28.0], "elements": "Si Si O O O Si O Si Si O O Si O O Si O O O O O O Si O O Si Si Si Si O O O Si O O O O Si O Si O O O O O Si O O O Si O O Si O Si O O Si O O O Si O Si O O O O O Si O Si O O O O Hf O Hf O Hf O O Hf O Hf Hf O O Hf O O O Hf O Hf O Hf O O O Hf O Hf O Hf Hf O Hf O O O O O O O O O O O O Hf O O O O Hf Hf O O Hf O O O Hf Hf Hf O Hf O O Hf O O O O O Ce O Ce O O Cs Cs", "tags": "011011000100011110110110101111011001110111111100100100111010000011000100212111112222122221121212211111221112212111212121221212121222212221112211111111111", "positions_angstrom": [[5.265, 9.789, 6.066], [7.537, 5.713, 9.117], [1.586, 1.932, 15.716], [4.364, 3.748, 6.471], [8.523, 5.04, 10.225], [1.616, 8.272, 12.8], [2.082, 4.79, 7.121], [4.171, 7.804, 8.079], [0.012, 1.104, 6.793], [3.835, 9.956, 11.68], [4.382, 6.175, 7.798], [0.307, 8.926, 5.801], [2.952, 1.602, 7.276], [7.731, 2.457, 17.333], [9.838, 7.599, 10.975], [4.73, 6.225, 14.619], [2.951, 7.647, 12.096], [5.263, 8.869, 7.443], [0.825, 3.293, 13.514], [8.438, 7.712, 11.798], [6.665, 4.502, 8.591], [4.144, 8.416, 11.273], [1.791, 2.924, 9.01], [0.81, 10.486, 5.904], [1.341, 3.092, 12.016], [8.231, 9.89, 6.038], [10.504, 7.194, 15.158], [6.907, 7.092, 11.706], [2.64, 4.002, 11.73], [10.592, 3.55, 11.081], [0.596, 0.721, 8.291], [4.608, 4.6, 14.568], [9.758, 3.356, 15.596], [3.448, 6.298, 5.43], [4.139, 8.991, 5.14], [3.172, 4.185, 15.148], [3.151, 0.839, 11.256], [7.097, 2.482, 10.438], [2.056, 1.378, 8.609], [6.706, 6.695, 10.124], [9.448, 8.306, 9.573], [1.727, 1.509, 11.763], [6.898, 6.153, 13.023], [4.888, 3.967, 13.106], [10.09, 4.776, 10.166], [4.26, 1.925, 11.661], [1.498, 8.148, 5.01], [10.365, 4.466, 8.598], [10.794, 2.457, 14.784], [6.758, 9.815, 5.379], [2.825, 8.132, 7.221], [6.099, 3.27, 9.544], [8.307, 6.558, 7.89], [2.994, 7.885, 5.613], [4.041, 8.088, 9.677], [2.868, 0.549, 9.685], [4.206, 3.553, 11.711], [8.932, 0.849, 6.43], [0.42, 8.51, 11.726], [9.318, 9.075, 5.112], [3.603, 5.219, 6.691], [0.397, 2.699, 6.682], [4.455, 2.186, 7.077], [5.073, 0.924, 6.24], [4.946, 4.11, 10.42], [0.147, 6.202, 10.731], [5.297, 2.321, 8.476], [10.45, 8.149, 7.22], [1.056, 3.74, 7.791], [5.638, 8.133, 11.861], [9.045, 8.014, 8.049], [8.076, 9.159, 7.471], [2.639, 6.006, 22.948], [6.198, 7.428, 19.257], [9.635, 6.006, 22.945], [9.483, 8.94, 17.56], [7.781, 7.646, 17.065], [4.39, 6.208, 18.901], [2.642, 7.141, 18.285], [7.84, 1.058, 18.875], [9.628, 3.197, 23.004], [2.634, 0.756, 22.954], [0.886, 2.048, 22.582], [0.89, 0.794, 20.999], [9.436, 3.643, 17.543], [9.641, 9.885, 21.485], [9.64, 0.757, 22.956], [0.885, 3.52, 21.196], [4.387, 7.296, 22.58], [6.027, 2.111, 19.102], [9.748, 7.353, 18.771], [6.136, 8.446, 23.008], [7.9, 6.296, 18.868], [6.132, 0.756, 22.941], [1.105, 10.316, 15.262], [7.895, 0.789, 20.998], [2.638, 4.634, 21.477], [9.53, 4.878, 19.264], [2.653, 4.952, 19.45], [2.436, 2.025, 18.506], [6.012, 3.559, 17.644], [6.206, 10.137, 19.401], [9.632, 4.631, 21.479], [7.873, 6.042, 20.998], [1.008, 5.977, 18.745], [4.308, 0.885, 18.734], [9.573, 10.062, 19.333], [6.13, 4.636, 21.481], [2.639, 3.198, 23.005], [2.649, 9.085, 15.799], [2.637, 8.448, 23.006], [4.229, 4.802, 17.468], [2.648, 10.164, 19.389], [4.494, 2.288, 17.098], [7.891, 8.766, 21.196], [7.845, 10.154, 17.373], [6.132, 6.004, 22.959], [10.093, 8.777, 15.431], [4.375, 0.787, 20.993], [0.568, 10.219, 17.255], [6.138, 9.877, 21.477], [6.129, 3.196, 23.005], [0.965, 4.308, 17.541], [4.388, 8.762, 21.188], [10.168, 1.022, 14.373], [4.382, 2.047, 22.574], [2.755, 3.371, 16.984], [4.384, 3.51, 21.18], [6.165, 4.87, 19.266], [7.886, 7.295, 22.582], [0.89, 8.766, 21.186], [0.891, 6.043, 20.993], [7.879, 3.516, 21.186], [0.968, 0.747, 18.944], [0.89, 7.3, 22.576], [2.638, 9.884, 21.479], [4.391, 6.039, 20.997], [6.167, 8.877, 17.807], [4.741, 10.119, 17.306], [5.021, 7.305, 17.064], [7.882, 2.05, 22.576], [9.642, 8.446, 23.008], [0.752, 6.74, 16.521], [1.762, 9.71, 13.471], [7.797, 5.02, 17.232], [5.961, 4.157, 15.442], [7.112, 6.175, 15.205], [9.797, 2.056, 18.721], [3.111, 7.183, 16.018], [9.182, 6.368, 14.784], [1.162, 7.183, 13.971], [7.018, 1.531, 14.286], [9.079, 0.691, 10.798]]}, "run_times": ["melt and quench of 2 cells with the learned potential PET-MAD, 64 runs (153 atoms): 3,071 to 5,132 s each on 4 vCPUs (AMD EPYC, Intel Xeon).", "r²SCAN relaxation, 125 runs (153 atoms): 310 to 4,930 s each on 16 vCPUs (AMD EPYC, Intel Xeon).", "HSE06 single point, 4 runs (153 atoms): 398 to 984 s each on 16 vCPUs (AMD EPYC, Intel Xeon).", "r²SCAN relaxation, with no result as it passed its time limit: 21,604 s on 16 vCPUs (AMD EPYC)."]}